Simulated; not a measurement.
{"formula": "WPt12Ga3", "space_group": "P4/mmm", "property": "magnetic moments under pressure", "method": {"name": "r²SCAN, from cells of slightly less and more volume with the shape and atoms relaxed, at 0 K", "program": "dft", "known_error": "In our tests of r²SCAN on three strongly magnetic metals, the net moment's fall with pressure was within 12% of the measured one in two of them, but three times too small in YFe₂, and in 29 crystals whose d ln m/d ln V was 1 or more, another meta-GGA found no magnetic order in half, and typically differed by a factor of two in the rest."}, "notes": ["The values leave out spin–orbit coupling."], "caution": "The crystal's structure or ground state is in some doubt; see the notes after the results.", "structure": {"cell": {"a": 3.922, "c": 15.677}, "sites": [["W", "1a", 0, 0, 0], ["Pt", "1c", 0.5, 0.5, 0], ["Pt", "1d", 0.5, 0.5, 0.5], ["Pt", "2h", 0.5, 0.5, 0.2481], ["Pt", "4i", 0, 0.5, 0.1219], ["Pt", "4i", 0, 0.5, 0.3757], ["Ga", "1b", 0, 0, 0.5], ["Ga", "2g", 0, 0, 0.26]], "relaxed_in": "r²SCAN", "starting_structure": "a calculated one from the Alexandria database"}, "values": {"log_moment_slope_with_log_volume": null, "hydrostatic_bulk_modulus_GPa": 242}, "ground_state": {"method": "r²SCAN", "program": "dft", "energy_above_hull_meV_per_atom": 16, "magnetic_order": "ferromagnetic", "kind_of_order_is_decided_in_this_method": false}, "notes_on_the_results": {"notes": ["With 2% less and more volume (steps of 0.02 in ln V), and the shape and atoms relaxed, in the same magnetic order, the pressure changes by +5.12 and −4.57 GPa, which is a bulk modulus of 242 GPa. Each 1% of volume changes a by 0.33% and c by 0.35%.", "The moments are too weak for a slope, at 0.014 μB per atom. From the squeezed cell to the stretched one, the integral of the spin density's size is 0.007, 0.014 and 0.015 μB per atom.", "The remaining notes are on the crystal's structure and ground state.", "The magnetic order is undecided, since the lowest states are too close to rank with confidence. DFT often gives a metal weak moments that the real one lacks, so this one's may not be real."]}, "run_times": {"this_property": ["r²SCAN relaxation in a fixed cell, 6 runs (16 atoms, 392 k-points, spin-polarised): from 45 s (2 steps) to 2.3 min (3 steps) on 16 vCPUs (Intel Xeon), summing to 10 min."]}}